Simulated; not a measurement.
{"formula": "RbInS2", "space_group": "C2/c", "property": "the band gap in the modified Becke–Johnson potential, a semilocal stand-in for a hybrid", "method": {"name": "the mBJ potential, starting from the crystal as relaxed in r²SCAN+rVV10", "program": "VASP 6.6.1", "run_in": "mBJ", "in_general": "Tran and Blaha's potential (2009) is made for gaps. It is self-consistent on the ground state's structure and magnetic order, without spin–orbit coupling. In our tests against measured gaps, it erred by 0.2 eV without bias for 29 common s–p semiconductors, where r²SCAN was 0.55 too low. mBJ averaged 0.7 too low for wide-gap insulators, 0.4 for empty d shells and 1.3 for copper(I). Open d shells can be far off. VASP gives the potential and its levels, and our own scripts find the band edges.", "caveats": ["The authors of mBJ fitted its two parameters to the measured band gaps of 23 solids, and this crystal may have been among them."]}, "structure": {"cell": {"a": 11.079, "b": 11.079, "c": 15.595, "beta": 100.26}, "sites": [["Rb", "8f", 0.035, 0.1876, 0.3874], ["Rb", "8f", 0.2156, 0.4384, 0.1133], ["In", "8f", 0.1017, 0.1882, 0.6594], ["In", "8f", 0.1469, 0.4367, 0.8408], ["S", "4e", 0, 0.428, 0.25], ["S", "4e", 0, 0.9471, 0.25], ["S", "8f", 0.0467, 0.3129, 0.9391], ["S", "8f", 0.2031, 0.0627, 0.5623], ["S", "8f", 0.2404, 0.1878, 0.2495]], "relaxed_in": "r²SCAN+rVV10", "starting_structure": "a measured one from the Crystallography Open Database"}, "values": {"band_gap_in_mBJ_in_eV": 3.51, "excess_of_the_least_direct_gap_over_the_band_gap_in_mBJ_in_eV": 0}, "notes_on_the_results": {"notes": ["Band gap in mBJ, by VASP, on the structure that r²SCAN+rVV10 gave: 3.51 eV, direct, at Γ.", "The potential's strength c, which follows from the cell's mean of |∇ρ|/ρ, is 1.30. Becke and Johnson's own potential has c = 1.", "Band gap in r²SCAN+rVV10 itself, by our DFT code in the ground state: 2.69 eV, direct, at Γ."]}, "run_times": {"this_calculation": ["VASP, mBJ ground state and band-edge search (32 atoms, 12 k-points): 2.5 h on 16 vCPUs (Intel Xeon)."]}}